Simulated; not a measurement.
{"formula": "Sc2CrSi2", "space_group": "C2/m", "property": "electric field gradients and quadrupole couplings", "method": {"name": "r²SCAN", "program": "dft", "known_error": "In our tests on 74 crystals, none a known magnet or with a U, 83 quadrupole couplings lay typically 10% from the measured ones, but small ones can be far off, and in four salts with nearly degenerate d orbitals Fe's Mössbauer splittings were mostly 1.6 to 3 times too large."}, "notes": ["The gradients are for atoms at rest. Vzz is the tensor's principal value of largest size. A coupling is the size of eQVzz/h, for the isotope's tabulated quadrupole moment Q (Stone, IAEA, INDC(NDS)-0833, 2021). A site's number counts its element's sites in the structure's order.", "The gradients are those of the magnetic state, whose order, uneven filling of the orbitals or slight distortion can give a site a gradient or an asymmetry that the structure's symmetry forbids. Where it makes a site's atoms differ, the largest is given. An NQR line leaves out the hyperfine field of that order, which would split it.", "The remaining notes are on the crystal's structure and ground state.", "r²SCAN puts the magnetic metals Cr, Fe and Co too low in energy beside many of their compounds, so one that has been made can seem unstable, most of all where that element is among its competing phases.", "r²SCAN can give a metal moments that are too large, or that the real one lacks, and can choose the wrong order."], "caution": "Some of these results are doubtful; see the notes after them.", "values": {"sites": {"Sc1": {"Vzz_1e21_V_per_m2": -1.05, "asymmetry": 0.1, "Vzz_axis": "towards a neighbouring Cr", "isotope": "45Sc", "quadrupole_coupling_size_MHz": 5.6, "highest_NQR_line_MHz": 1.2}, "Sc2": {"Vzz_1e21_V_per_m2": -2.08, "asymmetry": 0.55, "Vzz_axis": "towards a neighbouring Si", "isotope": "45Sc", "quadrupole_coupling_size_MHz": 11.1, "highest_NQR_line_MHz": 2.3}, "Cr": {"Vzz_1e21_V_per_m2": -1.11, "asymmetry": 0.53, "isotope": "53Cr", "quadrupole_coupling_size_MHz": 4.01, "highest_NQR_line_MHz": 2.1}, "Si1": {"Vzz_1e21_V_per_m2": 2.52, "asymmetry": 0.61}, "Si2": {"Vzz_1e21_V_per_m2": 2.61, "asymmetry": 0.02}}}, "structure": {"cell": {"a": 10.463, "b": 3.996, "c": 9.534, "beta": 118.34}, "sites": [["Sc", "4i", 0.0077, 0, 0.1786], ["Sc", "4i", 0.1856, 0, 0.6052], ["Cr", "4i", 0.2756, 0, 0.1266], ["Si", "4i", 0.3701, 0, 0.9329], ["Si", "4i", 0.4861, 0, 0.6176]], "relaxed_in": "r²SCAN", "starting_structure": "a calculated one from the Alexandria database"}, "ground_state": {"method": "r²SCAN", "program": "dft", "energy_above_hull_meV_per_atom": 40, "magnetic_order": "antiferromagnetic"}, "notes_on_the_results": {"notes": ["At Cr, Si1 and Si2, a coarser mesh of k-points may change the gradient by up to a quarter, or by 0.04 × 10²¹ V/m² where it is small."]}, "run_times": {"this_property": ["r²SCAN single point with electric field gradients, 2 runs (10 atoms, spin-polarised): 2.3 min (1,080 k-points) and 5.7 min (2,400 k-points) on 16 vCPUs (Intel Xeon)."]}}